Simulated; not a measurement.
{"property": "core-level binding energies and their shifts (XPS)", "surface": "hydroxylated α-Al₂O₃(0001), with 15.3 bridging OH per nm²", "species": "What this step leaves on the surface.", "step": "First ligand exchange, on hydroxylated α-Al₂O₃(0001), with 15.3 bridging OH per nm²: CoCp(CO)₂ binds at O–H and loses Cp as CpH", "equation": "O–H* + CoCp(CO)₂ → O–Co(CO)₂* + CpH", "notation": "A star marks what is bound to the surface. Cp is cyclopentadienyl and CO is carbonyl.", "molecules": ["CoCp(CO)₂, dicarbonyl(cyclopentadienyl)cobalt", "CpH, cyclopentadiene"], "structure_from": "r²SCAN+rVV10 in our DFT code relaxed it, after a search with a learned potential. In that functional the step's energy is +0.75 eV, where a negative one is downhill. That doesn't show that the step occurs, and the product may have lower forms.", "series": ["Core levels after a step on several surfaces: CoCp(CO)₂ binds at X–H and loses Cp as CpH, changing the surface", "Core levels after a step on hydroxylated α-Al₂O₃(0001), with 15.3 bridging OH per nm²: a precursor of Co binds at O–H and loses Cp as CpH, changing the rest of the precursor"], "slab": "The slab was cut from the bulk crystal, with 4 Al–O₃–Al layers, of which the lowest is held. Each outer Al was replaced by three H. Its back is bare and relaxed. Here its cell has 49 Al, 86 O, 20 H, Co and 2 C in all, on 1.37 nm², which makes 0.73 of the added species per nm².", "definition": "A binding energy is the energy that takes one electron out of that atom's core shell, with the other electrons relaxed and the nuclei held, as in the main line of an X-ray photoelectron spectrum (XPS). It counts from the clean face's vacuum level, with the substrate's own lines held where they are on the clean face, as spectra are aligned in practice. A measured spectrum counts from the sample's Fermi level, and so lies several eV lower, so it's the distances between the lines here, the substrate's included, that compare with one. A shift is this line less the other, so that a positive one is a higher binding energy. Its initial-state part is the change in the depth of the shell's Kohn–Sham level without a hole, and its final-state part is the rest, which is negative where the hole is better screened. Satellites, multiplets and vibrations are left out.", "method": "Plane-wave PAW DFT in VASP 6.6.1, in r²SCAN, HSE06 and PBEsol, all on that one structure, with a cutoff of 450 eV, real-space projectors, Gaussian smearing of 0.05 eV, the Γ point, and the Coulomb kernel cut off across the vacuum. The PAW files are Al_GW, O, H, Co and C. Each energy is the difference of two self-consistent total energies, with and without the hole (ΔSCF). The hole is spherical and has no spin, and the rest of the core is frozen. The runs have no spin. The electron leaves the slab. Our own classical correction turns the thin slab, with a hole in every cell, into a thick solid with one hole. It treats the hole as a charge in a layered dielectric (after Komsa and Pasquarello, Phys. Rev. Lett. 110, 095505, 2013), whose permittivity is the slab's own answer to a field in r²SCAN. With a hole the bands' fillings are held, with few or no empty bands, so VASP's warnings of too few bands and of their order are expected. The energy is minimised until a step gains under 3 meV, or for at most 16 steps (twice, if those still gain over 30), in PBEsol from the ground state's orbitals, and then in each other functional from the last one's. That aims at the state which grows out of the ground state, though where the hole pulls an empty level down, electrons can drift into it. Charges are Bader's, from critic2, and count the hole's own. They're only a rough guide to a shift, since a hole makes its atom's basin swell, and the border between two atoms of one element moves easily. So a species' gain of Bader electrons overstates what the hole draws from the slab, most of all where its atom is bonded to the surface. A bond here is a distance within about 0.4 Å of the sum of two covalent radii.", "scale": "The calculation gives only differences, so each functional is made to match one measured line of each element, which no shift depends on: Co 2p3/2 at 778.06 eV from the Fermi level in CoTe₂ (as given by Shelke et al., 2025), with HSE06 made to match r²SCAN on CoCp(CO)2 gas instead; O 1s at 539.9 eV in H2O gas (as given by Ozaki et al., 2016); C 1s at 290.84 eV in CH4 gas (as given by Wang and Chong, 2025); Al 2p3/2 at 72.7 eV from the Fermi level in aluminium (as given by Preobrajenski et al., 2021), with HSE06 made to match r²SCAN on AlCl3 gas instead. ", "known_errors": "Our lab check was on OH, water and small molecules on oxides, half of them on TiO₂. r²SCAN missed 14 measured shifts between two lines of one element in one sample by 0.30 eV on average, or 11% of their mean size (HSE06 by 0.31 eV and PBEsol by 0.29 eV), and by 1.1 at most, and had the right sign in 14 of the 14 of 0.2 eV or more. It missed 4 distances between lines of unlike elements by 0.34 eV on average, or 0.16% (HSE06 by 0.26 eV and PBEsol by 0.53 eV), and by 0.5 at most. That met our own marks. It had no case like this one, with such a species on this sort of substrate, so these values' errors may be larger. A transition metal's own line in a compound is less sure: r²SCAN missed 6 measured shifts of Ti, Cr, Fe and Co between gases by 0.45 eV on average, or 18% (HSE06 by 0.30 eV). The scale of Co and Al is set in a metallic crystal, and carries over to other materials less well. On such scales r²SCAN's binding energies of gases were off from measurements by -0.1 to +0.1 eV for Sn, -1.2 to -0.3 eV for Ti, -1.1 to -0.3 eV for Cr, +0.3 to +0.4 eV for Fe and +0.2 to +0.9 eV for Co (at most 0.3%), and no other element was tested. A distance between such a line and another element's has that error too, and shifts between like compounds should be surer. On the molecules by which we chose the PAW files, r²SCAN's shifts differed on average from those of all-electron PySCF, whose whole core relaxes, by 0.04 eV for Co (5%; 2 molecules; 0.17 eV in the final-state part alone), 0.03 eV for O (2%; 8 molecules; 0.05 eV in the final-state part alone), 0.05 eV for C (1%; 10 molecules; 0.03 eV in the final-state part alone) and 0.15 eV for Al (6%; 6 molecules; 0.09 eV in the final-state part alone). In tests on a few insulators and semiconductors, a line moved by 0.03 eV on average and 0.16 at most with the holes twice as far apart, at the same coverage (21 holes, in PBEsol); by 0.03 eV on average and 0.10 at most with a thicker slab (9 holes, in PBEsol); by 0.01 eV on average and 0.08 at most with a finer k-mesh (15 holes, in PBEsol); by 0.03 eV on average and 0.13 at most with a cutoff of 600 eV and exact projectors (9 holes, in r²SCAN). Between our thin slabs of one compound, the distance of the substrate's own lines from each other varies by up to about 0.4 eV (0.7 in SrTiO₃). No shift of a surface species from a free molecule was checked against measurements, and such a one also has the error of the face's vacuum level. The lines are for this coverage, and include the field of the species in the other cells. In three PBEsol tests outside metals, a quarter of the coverage moved a line by 0.14 to 0.37 eV, or 14 to 27% of the species' change to the vacuum level. A line also depends on its structure: bonds 0.02 Å shorter moved one molecule's Hf 4f by 0.22 eV.", "doubts_on_the_structure": ["Each line's atom is described by its bonds in the structure that was used."], "substrate": {"about": "Its own lines are of a hole on one atom near the clean slab's middle, which is only 4 Å under its outermost atoms, moved by their initial-state shifts to the mean of that element's atoms there.", "binding_energy_eV": {"Al 2p3/2": {"r²SCAN": 77.52, "HSE06": 77.42, "PBEsol": 77.28}, "O 1s": {"r²SCAN": 534.24, "HSE06": 534.16, "PBEsol": 534.34}}, "standard_deviation_of_those_atoms'_levels_in_r²SCAN_eV": {"Al": 0.13, "O": 0.04}, "electronic_permittivity_in_the_slab's_middle_in_r²SCAN": 3.1, "change_of_the_vacuum_level_from_the_clean_face's_in_r²SCAN_eV": 0.89}, "lines": [{"line": "Co 2p3/2", "atom": "Co1", "which_is": "Co in C2CoO2, bonded to 2 C, and to 2 O of the surface", "atoms_like_it_with_itself": 1, "bond_lengths_ang": {"C": [1.69, 1.72], "surface O": [1.84, 1.97]}, "height_over_the_clean_face's_outermost_heavy_atom_ang": 1.4, "doubt": "Its energy was slow to settle, probably as electrons drifted into a level that the hole pulls down. So every functional's value may include some or all of that transfer, and a measured line may be split, or lie higher. ", "binding_energy_eV": {"r²SCAN": 784.9, "HSE06": 785.08, "PBEsol": 784.73}, "shifts": [{"from": "free CoCp(CO)2's Co bonded to 7 C", "eV": {"r²SCAN": -1.57, "HSE06": -1.39, "PBEsol": -1.71}, "initial-state_part_in_r²SCAN_eV": -0.81, "final-state_part_in_r²SCAN_eV": -0.76}], "in_r²SCAN": {"bader_charge_without_and_with_the_hole_e": [0.8, 0.73], "species'_gain_of_bader_electrons_with_the_hole": 0.46, "correction_for_the_hole's_images_already_included_eV": 2.4}}, {"line": "O 1s", "atom": "O2", "which_is": "O in C2CoO2, bonded to C", "atoms_like_it_with_itself": 2, "bond_lengths_ang": {"C": [1.15]}, "height_over_the_clean_face's_outermost_heavy_atom_ang": 3.5, "doubt": "Its energy was slow to settle, probably as electrons drifted into a level that the hole pulls down. So every functional's value may include some or all of that transfer, and a measured line may be split, or lie higher. ", "binding_energy_eV": {"r²SCAN": 537.76, "HSE06": 538.04, "PBEsol": 537.69}, "shifts": [{"from": "the substrate's own line", "eV": {"r²SCAN": 3.52, "HSE06": 3.89, "PBEsol": 3.35}, "initial-state_part_in_r²SCAN_eV": 3.37, "final-state_part_in_r²SCAN_eV": 0.15}, {"from": "free CoCp(CO)2's O bonded to C", "eV": {"r²SCAN": -1.26, "HSE06": -1.06, "PBEsol": -1.39}, "initial-state_part_in_r²SCAN_eV": -0.52, "final-state_part_in_r²SCAN_eV": -0.74}], "in_r²SCAN": {"bader_charge_without_and_with_the_hole_e": [-1.15, -0.67], "species'_gain_of_bader_electrons_with_the_hole": 0.34, "range_of_the_like_atoms'_initial-state_shifts_from_this_one_eV": [0.0, 0.12], "correction_for_the_hole's_images_already_included_eV": 2.49}}, {"line": "C 1s", "atom": "C3", "which_is": "C in C2CoO2, bonded to O and Co", "atoms_like_it_with_itself": 2, "bond_lengths_ang": {"O": [1.15], "Co": [1.72]}, "height_over_the_clean_face's_outermost_heavy_atom_ang": 2.7, "doubt": "Its energy was slow to settle, probably as electrons drifted into a level that the hole pulls down. So every functional's value may include some or all of that transfer, and a measured line may be split, or lie higher. ", "binding_energy_eV": {"r²SCAN": 291.38, "HSE06": 292.01, "PBEsol": 291.29}, "shifts": [{"from": "free CoCp(CO)2's C bonded to O and Co", "eV": {"r²SCAN": -1.44, "HSE06": -1.21, "PBEsol": -1.57}, "initial-state_part_in_r²SCAN_eV": -0.71, "final-state_part_in_r²SCAN_eV": -0.73}], "in_r²SCAN": {"bader_charge_without_and_with_the_hole_e": [0.96, 0.42], "species'_gain_of_bader_electrons_with_the_hole": 0.39, "range_of_the_like_atoms'_initial-state_shifts_from_this_one_eV": [0.0, 0.19], "correction_for_the_hole's_images_already_included_eV": 2.42}}, {"line": "O 1s", "atom": "O4", "which_is": "surface O bonded to H and 2 Al, and to Co of the species", "atoms_like_it_with_itself": 1, "bond_lengths_ang": {"H": [0.98], "Al": [1.88, 1.98], "species Co": [1.97]}, "hydrogen_bonds": ["donated to O, 2.14 Å from the H", "donated to O, 2.11 Å from the H"], "height_over_the_clean_face's_outermost_heavy_atom_ang": 0.0, "binding_energy_eV": {"r²SCAN": 536.32, "HSE06": 536.22, "PBEsol": 536.35}, "shifts": [{"from": "the substrate's own line", "eV": {"r²SCAN": 2.08, "HSE06": 2.06, "PBEsol": 2.01}, "initial-state_part_in_r²SCAN_eV": 1.76, "final-state_part_in_r²SCAN_eV": 0.32}], "in_r²SCAN": {"bader_charge_without_and_with_the_hole_e": [-1.42, -0.91], "correction_for_the_hole's_images_already_included_eV": 2.23}}, {"line": "O 1s", "atom": "O5", "which_is": "surface O bonded to 2 Al, and to Co of the species", "atoms_like_it_with_itself": 1, "bond_lengths_ang": {"Al": [1.8, 1.86], "species Co": [1.84]}, "hydrogen_bonds": ["accepted from O, 2.15 Å from the H"], "height_over_the_clean_face's_outermost_heavy_atom_ang": -0.1, "binding_energy_eV": {"r²SCAN": 533.65, "HSE06": 533.47, "PBEsol": 533.89}, "shifts": [{"from": "the substrate's own line", "eV": {"r²SCAN": -0.59, "HSE06": -0.69, "PBEsol": -0.45}, "initial-state_part_in_r²SCAN_eV": -0.23, "final-state_part_in_r²SCAN_eV": -0.36}], "in_r²SCAN": {"bader_charge_without_and_with_the_hole_e": [-1.4, -0.85], "correction_for_the_hole's_images_already_included_eV": 2.26}}], "agreement_of_the_functionals": {"shifts_whose_sign_they_agree_on": 6, "shifts_whose_sign_they_disagree_on": 0, "their_mean_span": "0.31 eV, or 18% of the shifts' mean size"}, "clean_face's_top_atoms'_binding_energies_in_r²SCAN_eV": ["O bonded to H and 2 Al, 0.0 Å deep: 535.89", "O bonded to 4 Al, 2.2 Å deep: 534.48"], "structure": {"about": "In Å, with z along the outward normal. The atoms with lines are numbered, and the rest of the species and the slab's nearest atoms follow.", "cell_ang": [[12.576, 0.0, 0.0], [-6.288, 10.891, 0.0], [0.0, 0.0, 21.0]], "atoms": ["Co1 0.00 0.00 0.00", "O2 1.91 0.01 2.13", "C3 1.14 -0.02 1.28", "O4 1.32 0.48 -1.38", "O5 -1.10 0.11 -1.47", "C -1.32 -0.23 1.04", "O -2.25 -0.37 1.70", "H 2.08 1.09 -1.23", "Al -2.68 0.47 -2.26", "Al -0.05 1.04 -2.70", "Al 1.81 -1.07 -2.33", "H -1.48 -2.00 -1.36", "H -0.12 2.29 -0.54", "O -1.60 1.48 -3.58", "O 0.42 -0.58 -3.56", "O -0.34 2.61 -1.43", "H -3.51 -0.88 -0.54", "H -2.29 2.47 -1.35", "O 0.69 -2.16 -1.38", "O -2.42 -0.94 -3.55", "O 3.32 -1.36 -1.38", "O 2.89 -0.07 -3.54", "O 1.16 2.19 -3.54", "O -3.13 1.99 -1.38", "H 1.13 -2.47 -0.59", "O -3.83 -0.63 -1.40", "O 2.39 3.17 -1.43", "O 4.21 0.99 -1.43", "O -2.22 -2.63 -1.39", "H 4.47 0.64 -0.57", "H 2.54 3.45 -0.53"]}, "run_times": ["the ground state of a slab in VASP, in PBEsol and then r²SCAN and then HSE06, with its answer to a field (158 atoms): 1,629 s on 16 vCPUs (AMD EPYC).", "a core hole of a slab in VASP, in PBEsol and then r²SCAN and then HSE06, 5 runs (158 atoms): 1,088 to 1,502 s each on 16 vCPUs (AMD EPYC, Intel Xeon)."]}